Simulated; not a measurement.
{"series": "Core levels of the products of the adsorption of compounds of S on bare Ru(0001)", "what_changes": "the ligands", "about": "These values are gathered from the members' own records, and the series may have further members that aren't given here. A pair of members is compared in the methods that have both. The methods disagree on it if two put it in opposite orders, each by more than any stated margin, and it's otherwise too close to tell if one is within that margin. Signs are counted likewise. A percentage is null where the mean size is within the margin. Agreement between methods doesn't show that they're right.", "quantities": [{"quantity": "shift of the named atom's line from the free molecule's, in eV", "methods_and_checks": ["Plane-wave PAW DFT in VASP 6.6.1, as the difference of total energies with and without a core hole, corrected on a surface for the hole's periodic images. Each functional takes the same structure, which r²SCAN+rVV10 in our DFT code relaxed, mostly from a learned potential's proposal. Each element's binding energies are tied to one measured line, so the functionals' agreement on their size shows little, and it's their changes between members that test them. The runs have a frozen core, and on our test molecules r²SCAN's 2p shifts of Al, Si, P and S were on average 6 to 7% larger than all-electron PySCF's, by up to 0.6 eV, and some metals' were off by as large a share or more. A small shift whose initial- and final-state parts nearly cancel can be off by a larger one. A member with unlike atoms of an element gives the sort that its note names. Unless the quantity names an element, that atom can be of another element from one member to the next, as the one that binds comes first. Outside metals each face has its own zero, its vacuum level, so a change of binding energy between faces includes that of their potentials, and spectra wouldn't show it as it stands. Members can differ in their site and coverage, and their own records have the known errors."], "members": [{"member": "SOCl2", "note": "2p3/2 of Cl, bonded to 3 Ru of the surface; counted from free SOCl2's Cl bonded to S", "r²SCAN": -2.57, "RPBE": -2.57, "PBEsol": -2.31}, {"member": "SF4", "note": "2p3/2 of S in F3S, bonded to 3 F, and to 2 Ru of the surface; counted from free SF4's S bonded to 4 F; its sort is unchecked against measurements", "r²SCAN": -6.33, "RPBE": -6.19, "PBEsol": -5.93}, {"member": "SF6", "note": "2p3/2 of S in F3S, bonded to 3 F, and to Ru of the surface; counted from free SF6's S bonded to 6 F; its sort is unchecked against measurements", "r²SCAN": -7.86, "RPBE": -7.7, "PBEsol": -7.4}], "agreement": {"margin": 0.1, "all methods": {"on_each_member's_sign": {"agree": 3, "disagree": 0}, "on_each_pair's_order": {"agree": 3, "disagree": 0}}, "RPBE against r²SCAN": {"on_each_member's_sign": {"agree": 3, "disagree": 0}, "on_each_pair's_order": {"agree": 3, "disagree": 0}, "mean_difference": 0.1, "mean_absolute_difference_as_percent_of_the_mean_size": 1.8, "mean_absolute_difference_in_changes_between_members_as_percent_of_their_mean_size": 3.0}, "PBEsol against r²SCAN": {"on_each_member's_sign": {"agree": 3, "disagree": 0}, "on_each_pair's_order": {"agree": 3, "disagree": 0}, "mean_difference": 0.373, "mean_absolute_difference_as_percent_of_the_mean_size": 6.7, "mean_absolute_difference_in_changes_between_members_as_percent_of_their_mean_size": 3.8}}}, {"quantity": "S 2p3/2 binding energy from the Fermi level, in eV", "methods_and_checks": ["Plane-wave PAW DFT in VASP 6.6.1, as the difference of total energies with and without a core hole, corrected on a surface for the hole's periodic images. Each functional takes the same structure, which r²SCAN+rVV10 in our DFT code relaxed, mostly from a learned potential's proposal. Each element's binding energies are tied to one measured line, so the functionals' agreement on their size shows little, and it's their changes between members that test them. The runs have a frozen core, and on our test molecules r²SCAN's 2p shifts of Al, Si, P and S were on average 6 to 7% larger than all-electron PySCF's, by up to 0.6 eV, and some metals' were off by as large a share or more. A small shift whose initial- and final-state parts nearly cancel can be off by a larger one. A member with unlike atoms of an element gives the sort that its note names. Unless the quantity names an element, that atom can be of another element from one member to the next, as the one that binds comes first. Outside metals each face has its own zero, its vacuum level, so a change of binding energy between faces includes that of their potentials, and spectra wouldn't show it as it stands. Members can differ in their site and coverage, and their own records have the known errors."], "members": [{"member": "SOCl2", "note": "2p3/2 of S in OS, bonded to O, and to 2 Ru of the surface", "r²SCAN": 162.78, "RPBE": 162.84, "PBEsol": 162.91}, {"member": "SF4", "note": "2p3/2 of S in F3S, bonded to 3 F, and to 2 Ru of the surface; its sort is unchecked against measurements", "r²SCAN": 166.02, "RPBE": 165.93, "PBEsol": 165.94}, {"member": "SF6", "note": "2p3/2 of S in F3S, bonded to 3 F, and to Ru of the surface; its sort is unchecked against measurements", "r²SCAN": 167.18, "RPBE": 167.0, "PBEsol": 166.99}], "agreement": {"margin": 0.1, "all methods": {"on_each_member's_sign": {"agree": 3, "disagree": 0}, "on_each_pair's_order": {"agree": 3, "disagree": 0}}, "RPBE against r²SCAN": {"on_each_member's_sign": {"agree": 3, "disagree": 0}, "on_each_pair's_order": {"agree": 3, "disagree": 0}, "mean_difference": -0.07, "mean_absolute_difference_as_percent_of_the_mean_size": 0.1, "mean_absolute_difference_in_changes_between_members_as_percent_of_their_mean_size": 5.5}, "PBEsol against r²SCAN": {"on_each_member's_sign": {"agree": 3, "disagree": 0}, "on_each_pair's_order": {"agree": 3, "disagree": 0}, "mean_difference": -0.0467, "mean_absolute_difference_as_percent_of_the_mean_size": 0.1, "mean_absolute_difference_in_changes_between_members_as_percent_of_their_mean_size": 7.3}}}, {"quantity": "shift from the substrate's own line, of a surface atom that the species has changed, in eV", "methods_and_checks": ["Plane-wave PAW DFT in VASP 6.6.1, as the difference of total energies with and without a core hole, corrected on a surface for the hole's periodic images. Each functional takes the same structure, which r²SCAN+rVV10 in our DFT code relaxed, mostly from a learned potential's proposal. Each element's binding energies are tied to one measured line, so the functionals' agreement on their size shows little, and it's their changes between members that test them. The runs have a frozen core, and on our test molecules r²SCAN's 2p shifts of Al, Si, P and S were on average 6 to 7% larger than all-electron PySCF's, by up to 0.6 eV, and some metals' were off by as large a share or more. A small shift whose initial- and final-state parts nearly cancel can be off by a larger one. A member with unlike atoms of an element gives the sort that its note names. Unless the quantity names an element, that atom can be of another element from one member to the next, as the one that binds comes first. Outside metals each face has its own zero, its vacuum level, so a change of binding energy between faces includes that of their potentials, and spectra wouldn't show it as it stands. Members can differ in their site and coverage, and their own records have the known errors."], "members": [{"member": "SOCl2", "note": "3d5/2 of surface Ru bonded to 9 Ru, and to O of the species", "r²SCAN": -0.08, "RPBE": -0.07, "PBEsol": -0.05}, {"member": "SF4", "note": "3d5/2 of surface Ru bonded to 9 Ru, and to S of the species; its sort is unchecked against measurements", "r²SCAN": -0.3, "RPBE": -0.29, "PBEsol": -0.29}, {"member": "SF6", "note": "3d5/2 of surface Ru bonded to 9 Ru, and to S of the species; its sort is unchecked against measurements", "r²SCAN": 0.04, "RPBE": 0.01, "PBEsol": -0.01}], "agreement": {"margin": 0.1, "all methods": {"on_each_member's_sign": {"agree": 1, "disagree": 0, "too_close_to_tell": 2}, "on_each_pair's_order": {"agree": 2, "disagree": 0, "too_close_to_tell": 1}}, "RPBE against r²SCAN": {"on_each_member's_sign": {"agree": 1, "disagree": 0, "too_close_to_tell": 2}, "on_each_pair's_order": {"agree": 2, "disagree": 0, "too_close_to_tell": 1}, "mean_difference": -0.00333, "mean_absolute_difference_as_percent_of_the_mean_size": 11.9, "mean_absolute_difference_in_changes_between_members_as_percent_of_their_mean_size": 11.8}, "PBEsol against r²SCAN": {"on_each_member's_sign": {"agree": 1, "disagree": 0, "too_close_to_tell": 2}, "on_each_pair's_order": {"agree": 2, "disagree": 0, "too_close_to_tell": 1}, "mean_difference": -0.00333, "mean_absolute_difference_as_percent_of_the_mean_size": 21.4, "mean_absolute_difference_in_changes_between_members_as_percent_of_their_mean_size": 23.5}}}, {"quantity": "F 1s binding energy from the Fermi level, in eV", "methods_and_checks": ["Plane-wave PAW DFT in VASP 6.6.1, as the difference of total energies with and without a core hole, corrected on a surface for the hole's periodic images. Each functional takes the same structure, which r²SCAN+rVV10 in our DFT code relaxed, mostly from a learned potential's proposal. Each element's binding energies are tied to one measured line, so the functionals' agreement on their size shows little, and it's their changes between members that test them. The runs have a frozen core, and on our test molecules r²SCAN's 2p shifts of Al, Si, P and S were on average 6 to 7% larger than all-electron PySCF's, by up to 0.6 eV, and some metals' were off by as large a share or more. A small shift whose initial- and final-state parts nearly cancel can be off by a larger one. A member with unlike atoms of an element gives the sort that its note names. Unless the quantity names an element, that atom can be of another element from one member to the next, as the one that binds comes first. Outside metals each face has its own zero, its vacuum level, so a change of binding energy between faces includes that of their potentials, and spectra wouldn't show it as it stands. Members can differ in their site and coverage, and their own records have the known errors."], "members": [{"member": "SF4", "note": "1s of F, bonded to 3 Ru of the surface; its sort is unchecked against measurements", "r²SCAN": 683.09, "RPBE": 683.12, "PBEsol": 683.25}, {"member": "SF6", "note": "1s of F, bonded to 3 Ru of the surface; its sort is unchecked against measurements", "r²SCAN": 683.14, "RPBE": 683.15, "PBEsol": 683.28}], "agreement": {"margin": 0.1, "all methods": {"on_each_member's_sign": {"agree": 2, "disagree": 0}, "on_each_pair's_order": {"agree": 0, "disagree": 0, "too_close_to_tell": 1}}, "RPBE against r²SCAN": {"on_each_member's_sign": {"agree": 2, "disagree": 0}, "on_each_pair's_order": {"agree": 0, "disagree": 0, "too_close_to_tell": 1}, "mean_difference": 0.02, "mean_absolute_difference_as_percent_of_the_mean_size": 0.0, "mean_absolute_difference_in_changes_between_members_as_percent_of_their_mean_size": null}, "PBEsol against r²SCAN": {"on_each_member's_sign": {"agree": 2, "disagree": 0}, "on_each_pair's_order": {"agree": 0, "disagree": 0, "too_close_to_tell": 1}, "mean_difference": 0.15, "mean_absolute_difference_as_percent_of_the_mean_size": 0.0, "mean_absolute_difference_in_changes_between_members_as_percent_of_their_mean_size": null}}}]}